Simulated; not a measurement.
{"formula": "SnS2", "space_group": "P-3m1", "property": "how the gap and the moments change with volume and pressure", "method": {"name": "a calculation under pressure, starting from the crystal as relaxed in r²SCAN+D4", "program": "our DFT code", "run_in": "r²SCAN+D4", "as_run": ["Our DFT code calculated the response to pressure, in r²SCAN+D4."], "in_general": "The crystal is held at 2% less and more volume, or 1% if its gap is narrow, with its shape and atoms relaxed, in the ground state's own method and magnetic order. The gap is that method's own, and not a hybrid's. No slope counts where the two sides differ widely, as when another band edge or spin state takes over. Our DFT code or VASP gives each cell's forces, stress, moments and levels. Our DFT code relaxes the atoms, and our own scripts do so for VASP, whose stress they correct for its cutoff. They also choose the cells and take differences."}, "notes": ["Our DFT code calculated the response to pressure, in r²SCAN+D4.", "These calculations were built for searches that have targets. A number that is said to meet or count for no target, or not to be judged, is one that we don't rely on."], "values": {"gap's_slope_with_the_logarithm_of_the_volume_in_eV": null, "gap's_slope_with_pressure_in_meV_per_GPa": null, "least_direct_gap's_slope_with_the_logarithm_of_the_volume_in_eV": -0.63, "growth_of_the_moments_for_1%_more_volume_in_%": null, "bulk_modulus_under_hydrostatic_pressure_in_GPa": 23}, "structure": {"cell": {"a": 3.663, "c": 6.008}, "sites": [["Sn", "1a", 0, 0, 0], ["S", "2d", "1/3", "2/3", 0.2434]], "relaxed_in": "r²SCAN+D4", "starting_structure": "a measured one from the Crystallography Open Database"}, "notes_on_the_results": {"notes": ["Under pressure: with 2% less and more volume (steps of 0.02 in ln V), and the shape and atoms relaxed, the pressure changes by +0.51 and −0.39 GPa, which is a bulk modulus of 22.6 GPa. Each 1% of volume changes a by 0.08% and c by 0.83%.", "The r²SCAN+D4 gap changes by −72 meV when squeezed and by +59 meV when stretched. Those make no single slope, as the top of the valence bands moves to another k-point when squeezed. The squeezed side alone gives a dE/d ln V of 3.62 eV and the stretched side 2.94, and neither counts for a target.", "The least direct gap changes by +15 meV when squeezed and by −11 meV when stretched, so its dE/d ln V is −0.63 eV and its dE/dP is 28.0 meV per GPa."]}, "run_times": {"this_calculation": ["Our DFT code, r²SCAN+D4 relaxation in a fixed cell, 5 runs (3 atoms, 600 k-points): from 4 s (1 step) to 10 s (4 steps) on 4 vCPUs (Intel Xeon), summing to 33 s.", "Our DFT code, r²SCAN+D4 single point with band energies, 3 runs (3 atoms): from 2 s (196 k-points, bands at 67 k-points) to 2 s (144 k-points, bands at 43 k-points) on 4 vCPUs (Intel Xeon), summing to 6 s.", "Together these used 2.6 vCPU-minutes."]}}